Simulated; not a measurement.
{"formula": "CsAg2(SeO3)2", "space_group": "P-1", "property": "relaxed structure and formation energy", "method": {"name": "r²SCAN", "program": "dft", "known_error": "On oxides and halides in our tests, it missed measured formation enthalpies by 0.07 eV per atom and volumes by 1% on average. Its competing phases and elements may have used any of our builds. Put on one zero, their energies agreed within 0.13 meV per atom in nine of ten, but about one magnetic run in fifty ended in another state."}, "notes": ["A learned potential took the relaxation's first steps, and DFT finished it. No distortion of lower symmetry was looked for, except any that an order of spins or orbitals brings, so the crystal may be unstable against one.", "The hull is built from a list of measured and predicted phases of these elements, in the same method. Most of those were relaxed by a learned potential and then loosely by DFT, which in a few left the potential's cell as it was.", "In our tests the cohesive energies of 22 transition metals missed by 0.4 eV per atom on average, and a compound carries its elements' errors in proportion.", "A label such as O1 counts that element's sites, in the structure's order.", "The formation energy is relative to bcc Cs, fcc Ag, trigonal Se and O₂ molecules.", "Our list of phases has no other structure of this formula, so none was compared.", "Its gap is called direct or indirect in the zone of the magnetic cell, which is twice as large as the crystal's primitive cell and folds its bands.", "r²SCAN can choose the wrong magnetic order, or give one to a crystal that really has none."], "caution": "Some of these results are doubtful; see the notes after them.", "values": {"formation_energy_eV_per_atom": -0.812, "energy_above_hull_meV_per_atom": 87, "cohesive_energy_eV_per_atom": 3.4, "band_gap_eV": 0.26, "gap_is_direct": false, "least_direct_gap_eV": 0.28, "density_g_per_cm3": 4.76, "volume_Å3_per_atom": 19.1, "magnetic_order": "antiferromagnetic", "kind_of_order_is_decided_in_this_method": true, "net_moment_μB_per_formula_unit": 0.0, "dimensions_of_bonding": 3, "is_polar": false, "nearest_neighbours_Å": {"Se–O": 1.66, "Ag–O": 2.25, "Cs–O": 2.83}, "neighbours": {"Cs": "8 O (2 at 2.83 and 6 at 3.26 to 3.58 Å, the nearest two 180° apart), 4 Ag (2 at 3.60 and 2 at 3.66 Å) and 2 Se at 3.79 Å [2 more Se at 4.24 Å]", "Ag": "5 O (4 at 2.25 to 2.31 and 1 at 2.66 Å)", "Se": "3 O (1 at 1.66, 1 at 1.73 and 1 at 1.74 Å) and 1 Cs at 3.79 Å", "O1": "1 Se at 1.74 Å, 2 Ag at 2.25 and 2.28 Å and 2 Cs at 3.26 and 3.43 Å", "O2": "1 Se at 1.73 Å, 2 Ag at 2.29 and 2.31 Å and 1 Cs at 3.58 Å", "O3": "1 Se at 1.66 Å, 1 Ag at 2.66 Å and 1 Cs at 2.83 Å"}, "shortest_distances_of_other_pairs_Å": {"Ag–Ag": 3.63}, "lowest_mixture_of_other_formulas": [{"formula": "Ag2SeO3", "space_group": "P2_1/c", "share_of_atoms": 0.545, "formation_energy_eV_per_atom": -0.561, "structure_is_from": "the Materials Project"}, {"formula": "Cs2SeO4", "space_group": "Pnma", "share_of_atoms": 0.318, "formation_energy_eV_per_atom": -1.561, "structure_is_from": "the Materials Project"}, {"formula": "SeO2", "space_group": "P4_2/mbc", "share_of_atoms": 0.136, "formation_energy_eV_per_atom": -0.705, "structure_is_from": "the Materials Project"}], "energy_above_that_mixture_meV_per_atom": 87}, "structure": {"cell": {"a": 6.152, "b": 6.202, "c": 6.49, "alpha": 67.23, "beta": 70.77, "gamma": 71.21}, "sites": [["Cs", "1a", 0, 0, 0], ["Ag", "2i", 0.2819, 0.4985, 0.768], ["Se", "2i", 0.268, 0.2808, 0.3697], ["O", "2i", 0.1204, 0.4162, 0.1484], ["O", "2i", 0.3195, 0.5268, 0.3956], ["O", "2i", 0.4659, 0.8339, 0.765]], "relaxed_in": "r²SCAN", "before_relaxation": {"source": "a calculated one from the Alexandria database", "space_group": "P-1", "cell": {"a": 6.264, "b": 6.625, "c": 6.654, "alpha": 66.07, "beta": 70.1, "gamma": 69.35}, "sites": [["Cs", "1a", 0, 0, 0], ["Ag", "2i", 0.2765, 0.5013, 0.7655], ["Se", "2i", 0.2752, 0.2896, 0.367], ["O", "2i", 0.1221, 0.4286, 0.1477], ["O", "2i", 0.3328, 0.5195, 0.3932], ["O", "2i", 0.4591, 0.8303, 0.7651]]}}, "notes_on_the_results": {"notes": ["Through its 5 O, Ag shares edges with 2 Ag and 1 Se, and corners with 3 Se. Through its 3 O, Se shares an edge with 1 Ag, and corners with 3 Ag. That count leaves out Cs.", "In r²SCAN, a gap as narrow as this crystal's is often half the real one, or less."]}, "run_times": {"relaxation_and_ground_state": ["The learned potential PET-MAD, first guess at the structure, which DFT may not use (11 atoms): 13 s on 4 vCPUs (AMD EPYC).", "r²SCAN single point (11 atoms, 48 k-points, spin-polarised): 20 s on 4 vCPUs (Intel Xeon).", "r²SCAN single point, 26 runs: from 9 s (11 atoms, 150 k-points, light settings) to 1.7 min (22 atoms, 240 k-points, spin-polarised) on 16 vCPUs (Intel Xeon), summing to 11 min.", "r²SCAN relaxation, 3 runs (spin-polarised): from 30 s (22 atoms, 40 k-points, 7 steps) to 75 s (11 atoms, 210 k-points, 9 steps) on 16 vCPUs (Intel Xeon), summing to 2.3 min.", "r²SCAN single point with band energies, 2 runs (22 atoms, 240 k-points, spin-polarised): 2.1 min (bands at 39 k-points) and 2.2 min (bands at 177 k-points) on 16 vCPUs (Intel Xeon).", "Together these used 4.8 vCPU-hours."]}}